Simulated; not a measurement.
{"formula": "KIO4", "space_group": "I4_1/a", "property": "cell", "units": {"volume": "Å³ per atom", "a": "Å", "c": "Å"}, "notes": ["A calculated cell leaves out zero-point and thermal expansion, unless its method names them.", "The starting structure is a calculated one from the Materials Project, with 12 atoms in the primitive cell.", "A method without structure_from relaxed the crystal itself. Its time sums all of its runs on this crystal, with any search of magnetic orders. A method with structure_from starts from that ground state, whose runs its time leaves out, and so does one with relaxed_again_from, which then relaxes the crystal by its own method. Runs on elements and free atoms, which many crystals share, are mostly left out too. Machines differ, so like runs' times can differ severalfold. K-points are counted before symmetry."], "calculated": {"the local density approximation": [{"method": "LDA", "program": "dft", "values": {"volume": 15.59, "a": 5.601, "c": 11.924}, "vCPU_hours": 0.061, "longest_run": "LDA relaxation (12 atoms, 4×4×4 k-mesh, 7 steps): 27 s on 4 vCPUs (Intel Xeon)"}], "GGAs": [{"method": "BLYP", "program": "dft", "values": {"volume": 19.49, "a": 5.938, "c": 13.265}, "vCPU_hours": 0.092, "longest_run": "BLYP relaxation (12 atoms, 4×4×4 k-mesh, 10 steps): 47 s on 4 vCPUs (Intel Xeon)"}, {"method": "PBE", "program": "dft", "values": {"volume": 18.69, "a": 5.871, "c": 13.01}, "vCPU_hours": 0.082, "longest_run": "PBE relaxation (12 atoms, 4×4×4 k-mesh, 9 steps): 37 s on 4 vCPUs (Intel Xeon)"}, {"method": "PBEsol", "program": "dft", "values": {"volume": 17.17, "a": 5.753, "c": 12.447}, "vCPU_hours": 0.066, "longest_run": "PBEsol relaxation (12 atoms, 4×4×4 k-mesh, 5 steps): 23 s on 4 vCPUs (Intel Xeon)"}, {"method": "revPBE", "program": "dft", "values": {"volume": 20.83, "a": 6.022, "c": 13.786}, "vCPU_hours": 0.11, "longest_run": "revPBE relaxation (12 atoms, 4×4×4 k-mesh, 11 steps): 53 s on 4 vCPUs (Intel Xeon)"}, {"method": "RPBE", "program": "dft", "values": {"volume": 21.16, "a": 6.033, "c": 13.955}, "vCPU_hours": 0.1, "longest_run": "RPBE relaxation (12 atoms, 4×4×4 k-mesh, 12 steps): 56 s on 4 vCPUs (Intel Xeon)"}], "GGAs with dispersion forces": [{"method": "PBE+D3", "program": "dft", "values": {"volume": 17.55, "a": 5.772, "c": 12.644}, "vCPU_hours": 0.066, "longest_run": "PBE+D3 relaxation (12 atoms, 4×4×4 k-mesh, 5 steps): 21 s on 4 vCPUs (Intel Xeon)"}, {"method": "revPBE+D3", "program": "dft", "values": {"volume": 18.07, "a": 5.814, "c": 12.831}, "vCPU_hours": 0.076, "longest_run": "revPBE+D3 relaxation (12 atoms, 4×4×4 k-mesh, 7 steps): 31 s on 4 vCPUs (Intel Xeon)"}], "meta-GGAs": [{"method": "r²SCAN", "program": "dft", "values": {"volume": 17.16, "a": 5.745, "c": 12.479}, "vCPU_hours": 0.12, "longest_run": "r²SCAN relaxation (12 atoms, 4×4×4 k-mesh, 6 steps): 40 s on 4 vCPUs (Intel Xeon)"}, {"method": "r²SCAN+D3", "program": "dft", "values": {"volume": 16.74, "a": 5.7, "c": 12.369}, "vCPU_hours": 0.094, "longest_run": "r²SCAN+D3 single point (12 atoms, 4×4×4 k-mesh, spin-polarised): 29 s on 4 vCPUs (Intel Xeon)"}, {"method": "r²SCAN+D4", "program": "dft", "values": {"volume": 16.82, "a": 5.708, "c": 12.392}, "vCPU_hours": 0.11, "longest_run": "r²SCAN+D4 relaxation (12 atoms, 4×4×4 k-mesh, 6 steps): 40 s on 4 vCPUs (Intel Xeon)"}, {"method": "r²SCAN+rVV10", "program": "dft", "values": {"volume": 16.56, "a": 5.682, "c": 12.311}, "vCPU_hours": 0.22, "longest_run": "r²SCAN+rVV10 single point (12 atoms, 4×4×4 k-mesh, spin-polarised): 46 s on 4 vCPUs (Intel Xeon)"}], "hybrid functionals": [{"method": "B3LYP", "program": "dft", "values": {"volume": 18.41, "a": 5.859, "c": 12.874}, "vCPU_hours": 0.37, "longest_run": "r²SCAN relaxation (12 atoms, 4×4×4 k-mesh, 6 steps): 40 s on 4 vCPUs (Intel Xeon)"}, {"method": "HSE06", "program": "dft", "values": {"volume": 17.88, "a": 5.815, "c": 12.688}, "vCPU_hours": 0.57, "longest_run": "HSE06 relaxation (12 atoms, 16 k-points, 5 steps): 63 s on 16 vCPUs (AMD EPYC)"}, {"method": "HSE06+D3", "program": "dft", "values": {"volume": 16.72, "a": 5.696, "c": 12.367}, "vCPU_hours": 0.81, "longest_run": "HSE06+D3 relaxation (12 atoms, 16 k-points, 4 steps): 1.9 min on 16 vCPUs (AMD EPYC)"}, {"method": "HSEsol", "program": "dft", "values": {"volume": 16.77, "a": 5.721, "c": 12.297}, "vCPU_hours": 0.56, "longest_run": "HSEsol relaxation (12 atoms, 16 k-points, 5 steps): 78 s on 16 vCPUs (AMD EPYC)"}, {"method": "PBE0", "program": "dft", "values": {"volume": 17.86, "a": 5.816, "c": 12.671}, "vCPU_hours": 0.53, "longest_run": "PBE0 single point with band energies (12 atoms, 32 k-points, bands at 1 k-point): 50 s on 16 vCPUs (Intel Xeon)"}, {"method": "r²SCAN0", "program": "dft", "values": {"volume": 16.85, "a": 5.723, "c": 12.348}, "vCPU_hours": 0.53, "longest_run": "r²SCAN0 relaxation (12 atoms, 16 k-points, 5 steps): 69 s on 16 vCPUs (AMD EPYC)"}, {"method": "r²SCANh", "program": "dft", "values": {"volume": 17.04, "a": 5.737, "c": 12.427}, "vCPU_hours": 0.37, "longest_run": "r²SCANh relaxation (12 atoms, 16 k-points, 5 steps): 41 s on 16 vCPUs (AMD EPYC)"}]}}